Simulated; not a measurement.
{"formula": "Sr2AuZn4Ge3", "space_group": "P-4m2", "property": "orbital make-up of the electronic states", "method": {"name": "r²SCAN, with Löwdin's projections of the states", "program": "our DFT code", "known_error": "In our tests on 61 crystals, our DFT code and VASP agreed within 0.05 eV on a centre and 1 point on a share nine times in ten, but another choice of orbitals often changes a share by 10 to 60% of itself, and typically moves a centre by 0.1 eV, or by 0.3 for an early metal's d and 0.7 for a metal's p."}, "notes": ["Our DFT code projects the states on free atoms' orbitals, made orthogonal by Löwdin's method, and our own script averages over energy, so counts and shares are approximate.", "A shell's centre is the mean energy of the middle 80% of its filled states, over all its element's atoms, and its marks are the means around their 10% and 90% points. Its count includes its share of the bonds, so a formally empty shell has one too.", "In our tests against measurement (in arXiv:1505.05245 and arXiv:2007.11150), r²SCAN put the d states of Zn and Cd 1.6 to 3.2 eV too high.", "Energies are from the Fermi level, and states are counted down to −12 eV, or −17 for Zn 3d, Ge 4s and Ge 4p. A shell may have gaps between its marks, so its centre is a mean and needn't be a level. Weight in a distant band can pull a mark far out, and the centre too.", "Densities of states are of both spins, and are converged to about 5%, except beside narrow peaks and in dips. Those at the Fermi level are averaged over about 0.1 eV, so beside a steep edge they take in its tail.", "The rest of the states lies in shells that aren't named, such as most elements' outer s, or in no orbital, as between the atoms. Most metals' empty p shells aren't projected on, so their neighbours' counts and shares take in part of that weight.", "The empty d shell of Sr is projected on for the shares, and not for the counts.", "The d shell of Sr is wide enough to take in part of the neighbours' states, so its weight at the Fermi level can be too high.", "These states are calculated without spin–orbit coupling, which would split Au 5d."], "values": {"filled_shells": {"Au 5d": {"electrons_per_atom": 9.7, "centre_eV": -4.76, "lower_mark_eV": -6.3, "upper_mark_eV": -3.5}, "Zn 3d": {"electrons_per_atom": 10.0, "centre_eV": -7.64, "lower_mark_eV": -7.9, "upper_mark_eV": -7.3}, "Ge 4s": {"electrons_per_atom": 1.7, "centre_eV": -8.64, "lower_mark_eV": -10.3, "upper_mark_eV": -3.6}, "Ge 4p": {"electrons_per_atom": 4.0, "centre_eV": -2.75, "lower_mark_eV": -6.2, "upper_mark_eV": -0.7}}, "states_at_the_fermi_level_per_eV_per_atom": 0.27, "mean_states_per_eV_per_atom_in_ranges_from_the_fermi_level": {"−1.5 to 0 eV": 0.34, "−0.3 to 0 eV": 0.33, "0 to 0.3 eV": 0.27, "0 to 1.5 eV": 0.22}, "shares_at_the_fermi_level_percent": {"Ge 4p": 42, "Sr 4d": 24, "Au 5d": 2, "Ge 4s": 2, "Zn 3d": 2, "the rest": 28}, "states_at_the_fermi_level_per_eV_per_atom_of_its_element": {"Sr 4d": 0.33, "Au 5d": 0.067, "Zn 3d": 0.012, "Ge 4s": 0.019, "Ge 4p": 0.38}}, "structure": {"cell": {"a": 4.331, "c": 10.772}, "sites": [["Sr", "2g", 0, 0.5, 0.2512], ["Au", "1a", 0, 0, 0], ["Zn", "1c", 0.5, 0.5, 0.5], ["Zn", "1d", 0, 0, 0.5], ["Zn", "2g", 0, 0.5, 0.8657], ["Ge", "1b", 0.5, 0.5, 0], ["Ge", "2g", 0, 0.5, 0.6336]], "relaxed_in": "r²SCAN", "starting_structure": "a calculated one from the Alexandria database"}, "ground_state": {"method": "r²SCAN", "program": "our DFT code", "energy_above_hull_meV_per_atom": 24, "magnetic_order": "none"}, "notes_on_the_results": {"notes": ["Within 1.5 eV of the Fermi level the density of states, per eV and atom and averaged over about 0.1 eV, is highest (0.43) at the lower end of that range. Within 1.5 eV of the Fermi level it is lowest (0.13) at +1.00 eV."]}, "run_times": {"this_property": ["Our DFT code, r²SCAN single point with density of states, 2 runs (10 atoms, 256 k-points, 1,350-point k-mesh for the density of states): 29 s each on 16 vCPUs (AMD EPYC).", "Of these, the runs added for the analysis of the shells (methods run: r²SCAN) used 7.7 vCPU-minutes.", "Of these, the runs added for the analysis of the Fermi level (methods run: r²SCAN) used 7.7 vCPU-minutes.", "A calculation may also rest on runs that weren't added for it."]}}